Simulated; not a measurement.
{"formula": "Fe5Rh4Pt", "space_group": "P4/mmm", "property": "magnetocrystalline anisotropy and orbital moments", "method": {"name": "r²SCAN with spin–orbit coupling, in the projected form, by second variation, summed by tetrahedra", "program": "dft", "known_error": "On 20 ferromagnetic metals in our tests, given their measured structures and orders, it had the measured easy direction for 16 and the anisotropy constant within a factor of two for 10, but another order can reverse its sign. r²SCAN has no unique form for spins that can tilt. On 60 random magnets with small cells, in the DFT code but with smearing, older PAW data and coarser k-meshes, the spin–orbit part in its multicollinear form, which we trust less, differed from the projected form's by a median of 21%, and had the other sign for 6. In the projected form, second variation came within 10% of self-consistent runs for 56 of the 58 of those that had both."}, "notes": ["In the calculated order, spins are parallel out to 3.04 Å, and opposed in all of the Fe3–Fe3 pairs at 3.16 Å and in none of the Fe1–Fe1 pairs at 4.21 Å. An element's sites are numbered as they come in the structure. The real crystal's pattern can be another.", "With so heavy an element, second variation can be a third off a self-consistent result.", "The anisotropy is for 0 K, and includes the dipolar energy. We haven't tested the orbital moments against measurements.", "The remaining notes are on the crystal's structure and ground state.", "r²SCAN puts the magnetic metals Cr, Fe and Co too low in energy beside many of their compounds, so one that has been made can seem unstable, most of all where that element is among its competing phases.", "The magnetic orders were compared without spin–orbit coupling, which is strong on Rh, and can change which is lowest.", "r²SCAN can give a metal moments that are too large, or that the real one lacks, and can choose the wrong order."], "structure": {"cell": {"a": 2.977, "c": 15.269}, "sites": [["Fe", "1a", 0, 0, 0], ["Fe", "2g", 0, 0, 0.1974], ["Fe", "2g", 0, 0, 0.3966], ["Rh", "2h", 0.5, 0.5, 0.0986], ["Rh", "2h", 0.5, 0.5, 0.2949], ["Pt", "1d", 0.5, 0.5, 0.5]], "relaxed_in": "r²SCAN", "starting_structure": "a calculated one from the Alexandria database"}, "values": {"anisotropy_constant_MJ_per_m3": -4.26, "anisotropy_energy_meV_per_magnetic_atom": -0.72, "easy_plane_at_right_angles_to": "c", "direction_is_clear_of_the_k_point_error": true, "orbital_moments_μB": {"spins along c": {"Fe1": 0.065, "Fe2": 0.069, "Fe3": 0.049, "Rh1": 0.066, "Rh2": 0.066}, "spins along a": {"Fe1": 0.069, "Fe2": 0.066, "Fe3": 0.045, "Rh1": 0.065, "Rh2": 0.061}}}, "ground_state": {"method": "r²SCAN", "program": "dft", "energy_above_hull_meV_per_atom": 31, "magnetic_order": "antiferromagnetic"}, "notes_on_the_results": {"notes": ["Spin–orbit coupling is added to the collinear state by second variation. In r²SCAN the spin moments within atomic spheres are Fe1 ±3.42, Fe2 ±3.43, Fe3 ±3.36, Rh1 ±1.09, Rh2 ±1.06 μB. The magnetic atoms are taken to be those of Fe1, Fe2 and Fe3.", "The spins lie in the plane at right angles to c. Along c they cost 0.72 meV per magnetic atom more, so K = −4.26 MJ/m³, to within about 0.19 from the k-points and how they are summed.", "In meV per magnetic atom, the energy along a less that along c is made of −0.45 from spin–orbit coupling in second variation with smearing, −0.05 from removing the smearing and −0.22 from the dipolar fields between the atoms (without a sample's shape). Half the change in each element's spin–orbit energy is Fe −0.02, Rh +0.04, Pt −0.36. That splits what two elements cause together equally between them, and would add up to the first part if second order were exact.", "Orbital moments are means over a site's atoms, projected on orthogonalised (Löwdin) atomic orbitals, in second variation, and positive where parallel to the atom's spin.", "The dipolar part is summed over the spin density of the run without spin–orbit coupling. It leaves out each atom's field on itself, taking an atom to be all the points that lie nearest to it.", "In its projected form, r²SCAN sees the spin density only along the direction that is being tested, so a tilt of the spins away from that direction has no exchange field.", "The finest k-mesh has 1,296 points. The directions' energies are summed on it by tetrahedra, which have no smearing but converge more slowly with the k-mesh. The density, the spin and orbital moments and the elements' shares have a Gaussian smearing of 0.1 eV. The PAW data and the cutoff, of 627 eV, are the defaults of the DFT code."]}, "run_times": {"this_property": ["r²SCAN single point (20 atoms, 162 k-points, spin-polarised): 33 s on 8 vCPUs (Intel Xeon).", "NumPy and SciPy, dipolar sum over the spin density: 11 s on 8 vCPUs (Intel Xeon).", "r²SCAN single point with force-theorem magnetic anisotropy, continued from the converged state, 2 runs (20 atoms, 162 k-points, spin-polarised): 2.0 min and 6.0 min (1,296-point k-mesh for the non-self-consistent bands) on 8 vCPUs (Intel Xeon).", "Together these used 70 vCPU-minutes."]}}